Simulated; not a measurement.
{"formula": "Li2AgP2O7", "space_group": "C2/c", "property": "refractive index and optical absorption", "method": {"name": "r²SCAN by independent particles, moved to HSE06's gap, without excitons, local fields, phonons or spin–orbit coupling", "program": "dft", "known_error": "We have no test on magnets, and in our tests on 54 other crystals with direct gaps over 1.2 eV, it missed the refractive index measured below the gap by 3% on average."}, "notes": ["The onsets share the error of HSE06's gap. We have no test on such magnets, and in our tests on 44 magnetic insulators of 3d metals HSE06 missed the measured gap by 0.7 eV on average.", "Coordinates of k are in the reciprocal axes of the conventional cell.", "The remaining notes are on the crystal's structure and ground state.", "r²SCAN can choose the wrong magnetic order, or give one to a crystal that really has none."], "caution": "Some of these results are doubtful; see the notes after them.", "values": {"refractive_index_at_long_wavelengths": 1.71, "electronic_permittivity": 2.92, "refractive_index_at_589_nm": 1.81, "refractive_index_at_589_nm_by_polarisation": {"along b": 1.76, "nearly perpendicular to the bc plane": 1.79, "at 7° from c": 1.89}, "birefringence_at_long_wavelengths": 0.027, "birefringence_at_589_nm": 0.128, "abbe_number": null, "onset_of_direct_absorption_at_1_per_μm_eV": 2.44, "onset_above_band_gap_eV": 0.05, "onset_of_direct_absorption_at_10_per_μm_eV": 2.46, "direct_absorption_at_589_nm_per_μm": 0, "efficiency_of_an_ideal_solar_cell_0.5_μm_thick_by_direct_absorption_percent": 5.3}, "structure": {"cell": {"a": 15.496, "b": 5.063, "c": 8.835, "beta": 115.65}, "sites": [["Li", "8f", 0.1913, 0.1433, 0.0515], ["Ag", "4a", 0, 0, 0], ["P", "8f", 0.1046, 0.3711, 0.3148], ["O", "4e", 0, 0.5087, 0.25], ["O", "8f", 0.1089, 0.1555, 0.4392], ["O", "8f", 0.1105, 0.2527, 0.1596], ["O", "8f", 0.1767, 0.4132, 0.8891]], "relaxed_in": "r²SCAN", "starting_structure": "a guess, made by putting other elements into another crystal's structure, and relaxing or resizing it with learned potentials"}, "ground_state": {"method": "r²SCAN", "program": "dft", "energy_above_hull_meV_per_atom": 0, "magnetic_order": "antiferromagnetic"}, "notes_on_the_results": {"notes": ["Every transition is moved up by 1.42 eV, which makes the least direct gap 2.44 eV, as in HSE06. The band gap in HSE06 is 2.39 eV, and without phonons nothing is absorbed between the two.", "The transition across r²SCAN's least direct gap, at the zone-boundary point k = (0.5, 0.5, −0.5), is weak: its Kane energy 2|p|²/m is 0.02 eV, as a mean over polarisations. No transition at that point up to 3.0 eV higher has a mean Kane energy of 1 eV. But absorption is strong just above that gap, so the transition across the least direct gap doesn't describe the edge.", "The polarisations' onsets lie close together: their spread, from where one reaches 1 per μm to where all do, is 0.03 eV.", "Up to 9 eV, the mean ε₂, smoothed by 0.1 eV, has peaks of 1.8 at 3.5 eV, 3.2 at 4.3 eV and 0.62 at 6.4 eV.", "The mean index doesn't rise from 656 nm to 486, where it is 1.78 and 1.32, so it has no Abbe number.", "Sunlight (AM1.5G) offers 7.6 mA/cm² above the band gap of 2.39 eV, of which a film 500 nm thick on a mirror, with no reflection at its front, absorbs 2.8. With only the radiative loss of a perfect absorber with that gap, a film's efficiency would be 5.3%. That is as uncertain as the absorption near the edge.", "The shift exceeds the gap that it corrects, so the strength of the absorption near the edge is uncertain. Where that absorption is strong, the index is uncertain too, even at long wavelengths. In a magnet one shift for all transitions is crude, and those within an ion's own shell, which colour many such crystals, are missing. Local fields, which are strong in a molecule or a molecular ion, would lower the index most along its bonds, and can halve the birefringence.", "The remaining notes are on the crystal's structure and ground state.", "Without a U, the gap in r²SCAN of a compound with moments on an open d shell can be several times too narrow."]}, "run_times": {"this_property": ["HSE06 single point with band energies (24 atoms, 30 k-points, bands at 5 k-points, spin-polarised): 50 s on 16 vCPUs (Intel Xeon).", "r²SCAN single point with independent-particle optics (24 atoms, 135 k-points, 146 bands, k·p interpolation between the k-points, spin-polarised): 99 s on 16 vCPUs (Intel Xeon).", "r²SCAN single point with independent-particle optics (24 atoms, 135 k-points, 1 k-point for the optics, 31 empty bands, spin-polarised): 1.9 min on 16 vCPUs (Intel Xeon).", "Together these used 71 vCPU-minutes."]}}